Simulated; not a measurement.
{"formula": "Ba3SnS4", "space_group": "Pmm2", "property": "dielectric response", "method": {"name": "r²SCAN perturbation theory for the field, and r²SCAN+rVV10 finite displacements for the vibrations, at 0 K", "program": "dft", "known_error": "In our tests against measurements, in r²SCAN, electronic permittivities of main-group and closed-shell compounds were typically 4% too high (65 crystals), and static ones from 20 to 40 were 16% off (20, mostly measured at room temperature)."}, "notes": ["In our tests on crystals that have gaps under 1.5 eV and no Pb or Bi, the electronic permittivity was up to 40% off.", "The indices and the reflectance, at normal incidence, hold well below the gap and above the vibrations, and the polarisability is by Clausius and Mossotti's relation. A single permittivity is a mean over directions, and the single index and the reflectance follow from the mean electronic permittivity. The principal indices are listed lowest first, and the birefringence is their spread.", "Tensors have x along a and y in the plane of a and b, and a Born tensor is that of the atom at its site's listed position, with a row for each direction of the field. An element's sites are numbered in the structure's order.", "The listed frequencies are harmonic, at Γ and transverse, with each degenerate set given once. Stability away from Γ wasn't calculated.", "The static permittivity is for a cell that keeps its shape, so it leaves out any part from a piezoelectric strain.", "The values leave out spin–orbit coupling."], "caution": "Some of these results are doubtful; see the notes after them.", "values": {"static_permittivity": 31.2, "electronic_permittivity": 6.11, "ionic_permittivity": 25.1, "refractive_index": 2.47, "principal_refractive_indices": [2.384, 2.404, 2.617], "birefringence": 0.233, "reflectance_below_the_gap": 0.18, "electronic_polarisability_Å3_per_formula_unit": 37.0, "static_permittivity_tensor": [[22.4, 0, 0], [0, 57.8, 0], [0, 0, 13.4]], "electronic_permittivity_tensor": [[6.85, 0, 0], [0, 5.78, 0], [0, 0, 5.68]], "born_charges_e": [{"site": "Ba1", "mean": 2.79, "tensor": [[2.55, 0, 0], [0, 3.21, 0], [0, 0, 2.6]]}, {"site": "Ba2", "mean": 2.65, "tensor": [[2.58, 0, 0], [0, 2.53, -0.11], [0, -0.07, 2.82]]}, {"site": "Sn", "mean": 2.84, "tensor": [[4.2, 0, 0], [0, 3.44, 0], [0, 0, 0.89]]}, {"site": "S1", "mean": -2.72, "tensor": [[-2.56, 0, 0], [0, -3.02, 0], [0, 0, -2.58]]}, {"site": "S2", "mean": -2.82, "tensor": [[-4.72, 0, 0], [0, -1.72, 0], [0, 0, -2.02]]}, {"site": "S3", "mean": -2.69, "tensor": [[-2.32, 0, 0], [0, -3.49, 0.31], [0, -0.12, -2.27]]}], "infrared_active_frequencies_cm-1": [35, 42, 46, 54, 59, 60, 99, 104, 123, 138, 167, 169, 171, 176, 179, 188, 195, 226, 246], "permittivity_that_each_adds": [3.82, 0.74, 0.29, 9.67, 0.12, 0.26, 0.34, 0.04, 3.32, 3.38, 0.77, 1.08, 0.03, 0.16, 0.47, 0.13, 0.36, 0.07, 0.04], "other_optical_frequencies_cm-1": [44, 179], "highest_polar_longitudinal_frequency_cm-1": 262}, "structure": {"cell": {"a": 4.433, "b": 12.254, "c": 4.528}, "sites": [["Ba", "1a", 0, 0, 0], ["Ba", "2h", 0.5, 0.2626, 0.5027], ["Sn", "1b", 0, 0.5, 0.9447], ["S", "1c", 0.5, 0, 0.4981], ["S", "1d", 0.5, 0.5, 0.2713], ["S", "2g", 0, 0.2591, 1.0041]], "relaxed_in": "r²SCAN+rVV10", "starting_structure": "a calculated one from the Open Quantum Materials Database"}, "ground_state": {"method": "r²SCAN+rVV10", "program": "dft", "energy_above_hull_meV_per_atom": 53, "magnetic_order": "none"}, "notes_on_the_results": {"notes": ["The least direct gap is only 0.99 eV in r²SCAN+rVV10, whose gaps are usually too narrow, so the electronic permittivity and the figures that grow with it may be too large. In our tests r²SCAN's ε∞ was 7% above measurement in GaAs, but 29% in Cu₂O, whose band edge has d states.", "Of the 25.1 that the ions add to the mean permittivity, 9.67 comes from the vibration at 54 cm⁻¹ (kinetic energy 71% Sn and 23% S), 3.82 from that at 35 cm⁻¹ (80% Ba and 20% S) and 3.38 from that at 138 cm⁻¹ (76% S and 24% Sn). The polar vibrations' mean frequency, weighted by what each adds and taken over inverse squares, is 58 cm⁻¹.", "The lowest optical vibration's kinetic energy is 80% Ba and 20% S, and the highest one's 92% S.", "The remaining notes are on the crystal's structure and ground state.", "Learned potentials relaxed some other structures of this formula and put them higher, and DFT didn't calculate them, so one may still be lower.", "At its size, the gap in r²SCAN+rVV10 is typically 20 to 40% too narrow, by our tests, and can be under half the real one."]}, "run_times": {"this_property": ["r²SCAN+rVV10 finite-difference Γ-point phonons with their ground state, 2 runs (8 atoms): 81 s (100 k-points) and 5.2 min (378 k-points) on 16 vCPUs (Intel Xeon).", "r²SCAN DFPT permittivity and Born charges with their ground state (8 atoms, 100 k-points, 400-point k-mesh for the density and further k-points of its own for the field's response): 37 s on 16 vCPUs (Intel Xeon).", "Together these used 1.9 vCPU-hours."]}}